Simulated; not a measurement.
{"formula": "Sc0.75Zr0.25Au3", "space_group": "Pmmn", "property": "random alloy", "of": {"alloy": "Sc1-xZrxAu3", "x": 0.25}, "method": {"name": "r²SCAN on a special quasirandom cell of 64 atoms, at 0 K and without the entropy of mixing", "program": "The DFT code, and icet 4.0 for the arrangement", "known_error": "We have no test on such alloys, and in our tests on eight alloys of two metals, the mixing energy missed the measured or fitted one by 17 meV per atom on average, and by 48 in Cu–Au."}, "notes": ["Neither end member was found to have moments, and the cell was calculated without spin.", "The cell holds only 4 Zr atoms, so it is a rough stand-in for a random alloy.", "The distances are means over each shared site's 12 nearest atoms.", "The formation energy is relative to hcp Sc (ferromagnetic in r²SCAN, unlike the real metal; the moments lower that metal by about 40 meV per Sc atom), ω-Zr (lower in r²SCAN than its usual form) and fcc Au."], "values": {"mixing_energy_meV_per_atom": -2.1, "interaction_parameter_eV_per_shared_site": -0.044, "formation_energy_eV_per_atom": -0.651, "density_g_per_cm3": 14.91, "volume_Å3_per_atom": 18.02, "volume_above_vegards_law_percent": 0.0, "mean_nearest_neighbour_distances_Å": {"Sc–Au": 2.94, "Zr–Au": 2.95}}, "structure": {"origin_choice": 2, "cell": {"a": 4.855, "b": 5.952, "c": 4.99}, "sites": [[{"Sc": 0.75, "Zr": 0.25}, "2a", 0.25, 0.25, 0.1548], ["Au", "2b", 0.25, 0.75, 0.1562], ["Au", "4e", 0.25, 0.5024, 0.6612]], "relaxed_in": "r²SCAN", "starting_structure": "one between the relaxed ScAu3 and ZrAu3, both begun in the structure of ScAu3, which is a calculated one from the Materials Cloud three-dimensional crystals database, as copied in the data set Massive Atomic Diversity"}, "ground_state": {"method": "r²SCAN", "program": "dft", "energy_above_hull_meV_per_atom": 5}, "notes_on_the_results": {"notes": ["Among measured and predicted phases the hull is of ScAu4 (I4/m), ScAu2 (I4/mmm) and ZrAu3 (Pmmn), and lies 7 meV per atom below the end members in this structure, from which the mixing energy is taken.", "The mixing energy takes the end members on the cell's own k-points, and would be −2.0 meV per atom with them on their usual meshes. In our tests on small cells of metals, the k-points left errors of up to 4 meV per atom in the mixing energy.", "The structure is the supercell's average, in ScAu3's symmetry, and the atoms lie up to 0.02 Å from its sites. A learned potential took the relaxation's first steps, and DFT finished it."]}, "run_times": {"this_property": ["r²SCAN single point, 9 runs (8 atoms): from 5 s (250 k-points, light settings) to 20 s (588 k-points) on 4 vCPUs (AMD EPYC), summing to 99 s.", "r²SCAN single point, 4 runs (16 atoms, spin-polarised, light settings): from 10 s (108 k-points) to 15 s (5×5×5 k-mesh) on 16 vCPUs (AMD EPYC), summing to 50 s.", "r²SCAN relaxation, 2 runs (8 atoms, 5 steps): 7 s (256 k-points) and 13 s (588 k-points) on 16 vCPUs (AMD EPYC).", "r²SCAN single point with band energies (8 atoms, 300 k-points, bands at 270 k-points): 9 s on 16 vCPUs (AMD EPYC).", "r²SCAN single point with density of states (8 atoms, 180 k-points, 1,440-point k-mesh for the density of states): 8 s on 16 vCPUs (AMD EPYC).", "r²SCAN+SOC single point with density of states (8 atoms, 180 k-points, 1,440-point k-mesh for the density of states): 32 s on 16 vCPUs (AMD EPYC).", "The learned potential PET-MAD, first guess at the structure, which DFT may not use (8 atoms): 14 s on 4 vCPUs (AMD EPYC).", "r²SCAN single point, 12 runs (8 atoms): from 10 s (240 k-points, light settings) to 65 s (960 k-points) on 4 vCPUs (AMD EPYC), summing to 4.7 min.", "r²SCAN single point, 5 runs: from 9 s (16 atoms, 108 k-points, spin-polarised, light settings) to 5.8 min (64 atoms, 120 k-points) on 16 vCPUs (AMD EPYC), summing to 6.7 min.", "r²SCAN relaxation, 2 runs: 8 s (8 atoms, 240 k-points, 5 steps) and 3.6 min (64 atoms, 48 k-points, 4 steps) on 16 vCPUs (AMD EPYC).", "r²SCAN single point with band energies (8 atoms, 300 k-points, bands at 264 k-points): 9 s on 16 vCPUs (AMD EPYC).", "The learned potential PET-MAD, relaxations of the shaken end members, with the choice of their supercell (64 atoms): 26 s on 4 vCPUs (AMD EPYC).", "icet and the learned potential PET-MAD, search for a special quasirandom structure, and its relaxation to start DFT from (64 atoms): 22 s on 4 vCPUs (AMD EPYC).", "Together these used 3.9 vCPU-hours.", "Of these, the runs added for a random alloy's supercell (methods run: r²SCAN, a learned potential) used 3.7 vCPU-hours.", "A calculation may also rest on runs that weren't added for it.", "Its runs, timed or not, include those on its pure end members."]}}